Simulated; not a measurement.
{"formula": "CaZnOS", "space_group": "P6_3mc", "property": "shifts of the vibrations at Γ with pressure", "method": {"name": "harmonic modes at Γ, from force constants by perturbation theory in r²SCAN, in cells with 2% less and more volume, with the shape and atoms relaxed", "program": "The DFT code, with our own scripts for the modes and their slopes", "known_error": "In our tests on 14 insulators without moments, half of 62 measured slopes, all under 10 cm⁻¹ per GPa, were met within 0.4, and nine in ten within 1.1."}, "notes": ["A Grüneisen parameter is −d ln ν/d ln V, and a slope is that times the frequency over the bulk modulus, both at zero pressure and 0 K.", "In our tests, two codes' Grüneisen parameters differed by up to 0.15 for lines above 170 cm⁻¹, and mostly by up to 0.4 for those from 90 to 150, and none under 90 was compared. For a line near 90 cm⁻¹ that pressure softens fast, they were −5.9 and −4.4.", "Polar modes are taken at their transverse frequencies.", "The remaining notes are on the crystal's structure and ground state.", "The gap in r²SCAN is typically 20 to 30% too narrow, by our tests."], "values": {"highest_mode_slope_cm-1_per_GPa": 6.5, "highest_mode_gruneisen_parameter": 0.82, "least_gruneisen_parameter_of_modes_from_50_cm-1": 0.5, "modes": [{"frequency_cm-1": 71, "symmetry": "E2", "allowed_in": "Raman", "gruneisen_parameter": 2.6, "slope_cm-1_per_GPa": 2.4, "kinetic_energy_and_motion": "Zn 67%, S 23%; shifts ZnO groups"}, {"frequency_cm-1": 97, "symmetry": "E2", "allowed_in": "Raman", "gruneisen_parameter": 0.5, "slope_cm-1_per_GPa": 0.6, "kinetic_energy_and_motion": "Ca 70%, O 20%"}, {"frequency_cm-1": 117, "symmetry": "E1", "allowed_in": "Raman and infrared", "gruneisen_parameter": 1.0, "slope_cm-1_per_GPa": 1.5, "kinetic_energy_and_motion": "Ca 49%, Zn 32%"}, {"frequency_cm-1": 127, "symmetry": "B1", "allowed_in": "neither Raman nor infrared", "gruneisen_parameter": 1.7, "slope_cm-1_per_GPa": 2.8, "kinetic_energy_and_motion": "Zn 66%; shifts ZnO groups"}, {"frequency_cm-1": 195, "symmetry": "B1", "allowed_in": "neither Raman nor infrared", "gruneisen_parameter": 0.75, "slope_cm-1_per_GPa": 1.9, "kinetic_energy_and_motion": "Ca 63%, S 34%"}, {"frequency_cm-1": 196, "symmetry": "A1", "allowed_in": "Raman and infrared", "gruneisen_parameter": 2.56, "slope_cm-1_per_GPa": 6.5, "kinetic_energy_and_motion": "Ca 61%, S 36%"}, {"frequency_cm-1": 244, "symmetry": "E1", "allowed_in": "Raman and infrared", "gruneisen_parameter": 2.0, "slope_cm-1_per_GPa": 6.3, "kinetic_energy_and_motion": "S 73%, Zn 25%; stretches Zn–S"}, {"frequency_cm-1": 244, "symmetry": "E2", "allowed_in": "Raman", "gruneisen_parameter": 1.94, "slope_cm-1_per_GPa": 6.1, "kinetic_energy_and_motion": "S 74%, Zn 26%; stretches Zn–S"}, {"frequency_cm-1": 264, "symmetry": "A1", "allowed_in": "Raman and infrared", "gruneisen_parameter": 0.64, "slope_cm-1_per_GPa": 2.2, "kinetic_energy_and_motion": "Zn 45%, S 41%"}, {"frequency_cm-1": 299, "symmetry": "B1", "allowed_in": "neither Raman nor infrared", "gruneisen_parameter": 1.02, "slope_cm-1_per_GPa": 3.9, "kinetic_energy_and_motion": "S 54%, Ca 23%, Zn 23%"}, {"frequency_cm-1": 364, "symmetry": "E1", "allowed_in": "Raman and infrared", "gruneisen_parameter": 1.5, "slope_cm-1_per_GPa": 7.0, "kinetic_energy_and_motion": "O 76%, Ca 23%; turns ZnO groups"}, {"frequency_cm-1": 365, "symmetry": "E2", "allowed_in": "Raman", "gruneisen_parameter": 1.51, "slope_cm-1_per_GPa": 7.1, "kinetic_energy_and_motion": "O 77%, Ca 23%; turns ZnO groups"}, {"frequency_cm-1": 539, "symmetry": "A1", "allowed_in": "Raman and infrared", "gruneisen_parameter": 0.94, "slope_cm-1_per_GPa": 6.5, "kinetic_energy_and_motion": "O 87%; stretches Zn–O"}, {"frequency_cm-1": 620, "symmetry": "B1", "allowed_in": "neither Raman nor infrared", "gruneisen_parameter": 0.82, "slope_cm-1_per_GPa": 6.5, "kinetic_energy_and_motion": "O 86%; stretches Zn–O"}], "bulk_modulus_GPa": 78, "percent_change_of_axes_for_1_percent_of_volume": {"a": 0.28, "c": 0.43}}, "structure": {"cell": {"a": 3.75, "c": 11.333}, "sites": [["Ca", "2b", "1/3", "2/3", 0], ["Zn", "2a", 0, 0, 0.229], ["O", "2a", 0, 0, 0.0616], ["S", "2b", "1/3", "2/3", 0.3107]], "relaxed_in": "r²SCAN", "starting_structure": "a calculated one from the Materials Project"}, "ground_state": {"method": "r²SCAN", "program": "dft", "energy_above_hull_meV_per_atom": 5, "magnetic_order": "none"}, "notes_on_the_results": {"notes": ["A separate calculation of its harmonic spectrum, by frozen waves, found no imaginary mode at its own wavevectors."]}, "run_times": {"this_property": ["r²SCAN relaxation in a fixed cell, 5 runs (8 atoms, 400 k-points): from 12 s (1 step) to 26 s (5 steps) on 4 vCPUs (AMD EPYC), summing to 91 s.", "r²SCAN DFPT Γ-point phonons with their ground state, 3 runs (8 atoms, 72 k-points): 30 s each on 4 vCPUs (AMD EPYC), summing to 90 s.", "Together these used 12 vCPU-minutes."]}}